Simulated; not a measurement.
{"formula": "Rb5UO5", "space_group": "C2/m", "property": "electric field gradients and quadrupole couplings", "method": {"name": "r²SCAN+U (U = 1 eV on uranium)", "program": "dft", "known_error": "In our tests on 74 crystals, none a known magnet or with a U, 83 quadrupole couplings lay typically 10% from the measured ones, but small ones can be far off, and in four salts with nearly degenerate d orbitals Fe's Mössbauer splittings were mostly 1.6 to 3 times too large."}, "notes": ["The gradients are for atoms at rest. Vzz is the tensor's principal value of largest size. A coupling is the size of eQVzz/h, for the isotope's tabulated quadrupole moment Q (Stone, IAEA, INDC(NDS)-0833, 2021). A site's number counts its element's sites in the structure's order.", "Spin–orbit coupling is left out, which can move the gradients at and beside U. In our tests it moved some heavy elements' by next to nothing, and Bi's in Bi₂Se₃ by over half."], "caution": "Some of these results are doubtful; see the notes after them.", "structure": {"cell": {"a": 14.608, "b": 4.456, "c": 9.734, "beta": 102.95}, "sites": [["Rb", "2a", 0, 0, 0], ["Rb", "4i", 0.3447, 0, 0.6354], ["Rb", "4i", 0.365, 0, 0.2465], ["U", "2c", 0, 0, 0.5], ["O", "2d", 0, 0.5, 0.5], ["O", "4i", 0.007, 0, 0.291], ["O", "4i", 0.1425, 0, 0.5598]], "relaxed_in": "r²SCAN+U (U = 1 eV on uranium)", "starting_structure": "a calculated one from the Alexandria database"}, "values": {"sites": {"Rb1": {"Vzz_1e21_V_per_m2": -14.9, "asymmetry": 0.24, "Vzz_axis": "along c (towards a neighbouring O)", "isotope": "87Rb", "quadrupole_coupling_size_MHz": 48.0, "highest_NQR_line_MHz": 24.3}, "Rb2": {"Vzz_1e21_V_per_m2": -5.54, "asymmetry": 0.95, "Vzz_axis": "along a", "isotope": "87Rb", "quadrupole_coupling_size_MHz": 17.9, "highest_NQR_line_MHz": 10.2}, "Rb3": {"Vzz_1e21_V_per_m2": 6.49, "asymmetry": 0.09, "Vzz_axis": "at 87° to its shortest bond (to O)", "isotope": "87Rb", "quadrupole_coupling_size_MHz": 20.9, "highest_NQR_line_MHz": 10.5}, "U": {"Vzz_1e21_V_per_m2": null}, "O1": {"Vzz_1e21_V_per_m2": 2.14, "asymmetry": 0.1, "isotope": "17O", "quadrupole_coupling_size_MHz": 1.32, "highest_NQR_line_MHz": 0.396}, "O2": {"Vzz_1e21_V_per_m2": -1.81, "asymmetry": 0.37, "isotope": "17O", "quadrupole_coupling_size_MHz": 1.12, "highest_NQR_line_MHz": 0.328}, "O3": {"Vzz_1e21_V_per_m2": -1.9, "asymmetry": 0.51, "isotope": "17O", "quadrupole_coupling_size_MHz": 1.18, "highest_NQR_line_MHz": 0.337}}}, "ground_state": {"method": "r²SCAN+U", "program": "dft", "energy_above_hull_meV_per_atom": 21, "magnetic_order": "none"}, "notes_on_the_results": {"notes": ["In 10²¹ V/m², Vzz comes out as +3.46 (asymmetry 0.18) at U. That isn't given as a value, since the f shell may be partly filled, and this calculation can't be relied on for which of its orbitals are filled.", "At O1, O2 and O3, a coarser mesh of k-points may change the gradient by up to a quarter, or by 0.04 × 10²¹ V/m² where it is small.", "Where the asymmetry is near 1, Vzz's sign and axis say little.", "The remaining notes are on the crystal's structure and ground state.", "The ground state's Fermi level lies about 0.9 eV above a gap of about 1.0 eV, with 1 electron between them for every 11 atoms.", "The crystal comes out as a metal with its U, which suits insulators: a U favours moments, and an order of charges or orbitals that would open a gap can be missed."]}, "run_times": {"this_property": ["r²SCAN+U single point with electric field gradients, 2 runs (11 atoms): 10 s (375 k-points) and 16 s (750 k-points) on 16 vCPUs (AMD EPYC)."]}}